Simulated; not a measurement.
{"formula": "CuZrF6·4H2O", "space_group": "P2_1/c", "property": "vacancy", "of": {"defect": "F vacancy", "charge": 0}, "method": {"name": "r²SCAN+rVV10 supercell, relaxed in a fixed cell", "program": "dft", "known_error": "In 25 pure metals the vacancy's energy was 0.3 eV from the measured one on average and up to 1.1 eV off, and five vacancies other than O's in compounds with a gap were 0.2 to 1.1 eV too low; no alloy or metallic compound was checked, and of magnetic compounds only two oxides, whose O vacancies were 0.3 and 0.9 eV too high."}, "notes": ["Only the neutral defect was calculated, though in a crystal with a gap a charged one may cost less.", "An element's sites are numbered in the order in which the structure lists them.", "The remaining notes are on the crystal's structure and ground state.", "Without a U, the gap in r²SCAN+rVV10 of a compound with moments on an open d shell can be several times too narrow.", "r²SCAN+rVV10 can choose the wrong magnetic order, or give one to a crystal that really has none."], "caution": "The crystal's structure or ground state is in some doubt; see the notes after the results.", "structure": {"cell": {"a": 5.457, "b": 9.867, "c": 7.473, "beta": 104.26}, "sites": [["Cu", "2a", 0, 0, 0], ["Zr", "2d", 0.5, 0, 0.5], ["O", "4e", 0.1179, 0.1596, 0.8887], ["O", "4e", 0.2491, 0.6214, 0.4302], ["H", "4e", 0.2139, 0.22, 0.9843], ["H", "4e", 0.2214, 0.1485, 0.7995], ["H", "4e", 0.2252, 0.6322, 0.2968], ["H", "4e", 0.238, 0.7125, 0.4796], ["F", "4e", 0.2574, 0.0617, 0.2704], ["F", "4e", 0.2375, 0.6245, 0.0626], ["F", "4e", 0.3825, 0.1553, 0.6363]], "relaxed_in": "r²SCAN+rVV10", "starting_structure": "a calculated one from the Materials Project"}, "values": {"formation_energy_with_its_atom_put_in_its_element_eV": null, "element_as": null, "change_of_net_moment_muB": null}, "ground_state": {"method": "r²SCAN+rVV10", "program": "dft", "energy_above_hull_meV_per_atom": 8, "magnetic_order": "ferromagnetic", "kind_of_order_is_decided_in_this_method": false}, "notes_on_the_results": {"notes": ["Its energy isn't settled. Of the 70 atoms over 5.0 Å away, it moves 2 by more than the 0.5 Å that is allowed. The largest such move is O's 1.43 Å, so the supercell may be too small for it, or the crystal unstable. In a supercell of 120 atoms that repeats every 10.3 Å, the calculation gave 4.37 eV for the vacancy on F1, against F₂ molecules. That is after 0.04 eV was taken off, by an estimate, for electrons or holes that crowd the bands. The cell's net moment changed by −1.00 μB. A lone vacancy's energy in this crystal may be very different, so nothing here counts as a value. A learned potential (PET-OMat) gave DFT its first guess.", "The remaining notes are on the crystal's structure and ground state.", "The magnetic order is undecided, since the lowest states are too close to rank with confidence.", "The gap depends on the order: in r²SCAN+rVV10 and on the same k-points, another state, with opposed spins and no net moment, has a gap that is 0.08 eV wider."]}, "run_times": {"this_property": ["The learned potential PET-OMat, relaxations of a supercell with a vacancy (119 atoms, 3 defect positions): 6.6 min on 16 vCPUs (Intel Xeon).", "r²SCAN+rVV10 relaxation in a fixed cell, 10 runs (8 k-points, spin-polarised): from 1.9 min (119 atoms, 8 steps) to 4.4 min (119 atoms, 25 steps) on 16 vCPUs (AMD EPYC), summing to 31 min.", "r²SCAN+rVV10 single point, 19 runs (spin-polarised): from 10 s (40 atoms, 24 k-points) to 1.9 min (119 atoms, 18 k-points) on 16 vCPUs (AMD EPYC), summing to 19 min.", "Together these used 15 vCPU-hours.", "Its runs, timed or not, include those on the perfect crystal, but not any shared ones behind its element's energy."]}}